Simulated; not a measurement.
{"formula": "IrPdSi2", "space_group": "Pmc2_1", "property": "electric field gradients and quadrupole couplings", "method": {"name": "r²SCAN", "program": "our DFT code", "known_error": "These runs use's own PAW data, which differ from the ground state's."}, "notes": ["The gradients are for atoms at rest. Vzz is the tensor's principal value of largest size. A coupling is the size of eQVzz/h, for the isotope's tabulated quadrupole moment Q (Stone, IAEA, INDC(NDS)-0833, 2021). A site's number counts its element's sites in the structure's order.", "Spin–orbit coupling is left out, which can move the gradients at and beside Ir. In our tests it moved some heavy elements' by next to nothing, and Bi's in Bi₂Se₃ by over half."], "caution": "Some of these results are doubtful; see the notes after them.", "values": {"sites": {"Ir": {"Vzz_1e21_V_per_m2": 13.7, "asymmetry": 0.14, "Vzz_axis": "along a", "isotope": "191Ir", "quadrupole_coupling_size_MHz": 271, "highest_NQR_line_MHz": 136}, "Pd": {"Vzz_1e21_V_per_m2": 5.42, "asymmetry": 0.3, "isotope": "105Pd", "quadrupole_coupling_size_MHz": 86.4, "highest_NQR_line_MHz": 25.5}, "Si1": {"Vzz_1e21_V_per_m2": -3.54, "asymmetry": 0.44}, "Si2": {"Vzz_1e21_V_per_m2": 3.63, "asymmetry": 0.53}}}, "structure": {"cell": {"a": 3.476, "b": 6.106, "c": 5.468}, "sites": [["Ir", "2a", 0, 0.0511, 0], ["Pd", "2b", 0.5, 0.4475, -0.0009], ["Si", "2a", 0, 0.3164, 0.3233], ["Si", "2b", 0.5, 0.1648, 0.6825]], "relaxed_in": "r²SCAN", "starting_structure": "a calculated one from the Open Quantum Materials Database"}, "ground_state": {"method": "r²SCAN", "program": "our DFT code", "energy_above_hull_meV_per_atom": 21, "magnetic_order": "none"}, "notes_on_the_results": {"notes": ["By Löwdin's projections in our DFT code, Ir's d orbitals hold 8.12 electrons, and dxy + dx²−y² − (dxz + dyz)/2 − dz² is −0.14, with z along the axis of Vzz. These counts move charge from anions to cations, so they compare only between sites with like neighbours, and to about 0.03 electron. A positive imbalance makes Vzz more positive, but uneven p orbitals, which aren't counted, often outweigh it.", "The gradient at Pd is what is left of large parts that cancel. In our repeats of gradients over 0.3 × 10²¹ V/m² that passed our other checks, our DFT code's and VASP's sizes differed by over a quarter at 3 of 36 sites of Pd.", "The gradient at Ir is less sure than the known error says.", "At Pd, Si1 and Si2, a coarser mesh of k-points may change the gradient by up to a quarter, or by 0.04 × 10²¹ V/m² where it is small."]}, "run_times": {"this_property": ["Our DFT code, r²SCAN single point with electric field gradients (8 atoms, 3,366 k-points): 4.1 min on 4 vCPUs (Intel Xeon).", "Our DFT code, r²SCAN single point with electric field gradients on a coarser k-mesh as a check (8 atoms, 1,584 k-points): 45 s on 4 vCPUs (Intel Xeon).", "Our DFT code, r²SCAN single point (8 atoms, 756 k-points): 30 s on 4 vCPUs (AMD EPYC).", "Together these used 21 vCPU-minutes."]}}